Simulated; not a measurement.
{"reaction": "Ti(NEtMe)(OMe)3 → Ti(NHMe)(OMe)3 + C2H4", "what": "Loss of an alkene from NEtMe in (ethylmethylamido)trimethoxotitanium, in the gas", "ligands": {"NEtMe": "ethylmethylamido", "OMe": "methoxo", "NHMe": "methylamido"}, "about": "Each species is calculated as one uncharged molecule in vacuum, in its lowest form found, whatever its form in a real solid, liquid or vapour. Molecules are chosen to fill series, and some have never been made.", "series": ["Loss of an alkene from NEtMe in M(NEtMe)(OMe)3, in the gas", "Loss of an alkene from X in Ti(OMe)3X, in the gas", "Loss of an alkene from NEtMe in Ti(NEtMe)Z3, in the gas"], "method": {"program": "The DFT code, in Gaussian basis sets, with all electrons and scalar relativity (X2C).", "structures": "Shapes, conformers and spins were searched with the learned potential OrbMol-v2. The lowest few of each spin were then relaxed in PBE0-D3(BJ), which also gave the harmonic vibrations. That used x2c-TZVPPall on C and H, and the energies' basis on other atoms.", "energies": "Single points on those structures, each with a search for lower electronic states, in x2c-TZVPPall (quadruple zeta from K on) with added diffuse functions, and with no counterpoise correction. Open shells are unrestricted, and so is a singlet where that lowers it. Each species has the spin that is lowest in ωB97M-V, which is the main method. ωB97M(2) is a double hybrid.", "CCSD(T)": "On restricted Hartree–Fock orbitals, in x2c-TZVPPall, plus MP2's change on going to x2c-QZVPPall with added diffuse functions. Hf to Hg instead have cc-pwCVTZ-PP and cc-pwCVQZ-PP, with core potentials. The valence is correlated, with any shells just under it, and the rest is frozen. It isn't extrapolated to a complete basis.", "thermal_terms": "An ideal gas at 1 bar, of rigid rotors with PBE0-D3(BJ)'s unscaled harmonic vibrations. The entropy of modes under about 100 cm⁻¹ is damped by Grimme's formula. Only one conformer counts, so entropies and free energies of floppy molecules are rough. All the methods share these terms, and the spin–orbit shift.", "charges_and_bond_orders": "Intrinsic charges and spin populations come from the DFT code's own form of intrinsic atomic orbitals, and bond orders are Wiberg–Mayer indices in similar orbitals.", "spin_orbit_coupling": "Only degenerate radicals' first-order lowering is counted, from their PBE0 orbitals, or for a free atom from the DFT code's built-in PBE atom."}, "check_against_measurements": "This kind of step is unchecked, as the check had no such case. On 16 measured enthalpies of reductive elimination (of H2, CH4, SiH4 or a halogen, mostly from groups 13 and 14), ωB97M-V is off by a mean of 11 kJ/mol (3.7%), and passes the marks that were set beforehand.", "check_of_the_search": "Of 139 random reactions that were searched again, with 2.5 times the effort and other random starts, 0 of 263 species and 2 of 32 saddles came out over 4 kJ/mol lower. The largest fall in a barrier was 41 kJ/mol (13%). The reaction enthalpies moved by a mean of 0.1 kJ/mol (0.04%). That leaves out 1 whose repeat hadn't ended.", "products_less_reactants": {"enthalpy_at_298_K_kJ_per_mol": {"ωB97M-V": 83.5, "PBE0-D3(BJ)": 98.2, "r²SCAN-D4": 90.4, "ωB97M(2)": 88.4, "CCSD(T)": 84.7}, "agreement": "The 5 values agree on its sign. They span 15 kJ/mol, or 18% of ωB97M-V's.", "its_parts_kJ_per_mol": {"ωB97M-V electronic energy": 94.2, "spin–orbit shift": 0.0, "PBE0-D3(BJ) zero-point energy": -14.2, "heating to 298 K": 3.5}, "PBE0-D3(BJ)_entropy_at_298_K_J_per_mol_K": 172, "ωB97M-V_Gibbs_energy_at_1_bar_kJ_per_mol": {"298 K": 32, "500 K": -4, "700 K": -40}, "D3(BJ)_dispersion's_part_of_PBE0's_value_kJ_per_mol": 14.9}, "barrier": {"path": "One step, in the reactant's spin, in which a hydrogen moves from the alkyl group's second carbon to the ligand's donor atom, whose bond to that group breaks. No other mechanism was searched, and one may be faster.", "search": "It's the lowest found in 48 tries with the learned potential OrbMol-v2, refined in PBE0-D3(BJ). Only the potential's own saddle, which lies close by, was followed downhill to both sides.", "check_against_measurements": "This kind of step is unchecked, as the check had no such case. A check on 9 measured activation energies (of β-hydride elimination from alkyls of B, Al and Ga, and of the decay of SiH4, Si2H6 and GeH4) missed its marks, as only 5 gave a saddle in PBE0. With ωB97M-V added for such saddles, 9 of the same cases give one, and ωB97M-V is off by a mean of 10 kJ/mol (6.3%), and most on Si2H6, whose saddle lies under its products. Its changes between like molecules are 83% off, and too few are clear for a verdict.", "from_the_separate_reactants_to_the_saddle_without_tunnelling": {"enthalpy_at_298_K_kJ_per_mol": {"ωB97M-V": 278.7, "PBE0-D3(BJ)": 270.6, "r²SCAN-D4": 262.5, "ωB97M(2)": 277.3, "CCSD(T)": 275.1}, "agreement": "The 5 values agree on its sign. They span 16 kJ/mol, or 6% of ωB97M-V's.", "its_parts_kJ_per_mol": {"ωB97M-V electronic energy": 294.3, "spin–orbit shift": 0.0, "PBE0-D3(BJ) zero-point energy": -15.3, "heating to 298 K": -0.3}, "PBE0-D3(BJ)_entropy_at_298_K_J_per_mol_K": -2, "ωB97M-V_Gibbs_energy_at_1_bar_kJ_per_mol": {"298 K": 279, "500 K": 279, "700 K": 279}, "D3(BJ)_dispersion's_part_of_PBE0's_value_kJ_per_mol": -2.0}, "saddle_in_PBE0-D3(BJ)": {"imaginary_wavenumber_cm⁻¹": 885, "breaking": [{"bond": "C–H", "length_Å": 1.726, "order": 0.28}, {"bond": "N–C", "length_Å": 1.543, "order": 0.87}], "forming": [{"bond": "N–H", "length_Å": 1.139, "order": 0.58}], "moving_hydrogen's_intrinsic_charge_e": 0.28, "centre's_intrinsic_charge_e": 1.46, "atoms_Å": "Ti 0.000 0.000 0.000; C 2.358 1.749 2.469; C 2.339 0.438 1.757; N 0.837 0.093 1.814; C 0.526 -0.928 2.813; H 0.760 1.113 2.316; H 2.942 1.772 3.386; H 2.564 2.616 1.842; H 2.881 -0.376 2.244; H 2.645 0.450 0.703; H 0.942 -0.620 3.779; H -0.553 -1.042 2.914; H 0.956 -1.890 2.531; C 1.592 -2.054 -1.690; O 0.686 -1.389 -0.871; H 1.129 -2.951 -2.111; H 1.920 -1.412 -2.514; H 2.473 -2.355 -1.115; C -3.031 0.363 0.277; O -1.749 -0.182 0.275; H -3.672 -0.181 -0.423; H -3.015 1.419 -0.009; H -3.466 0.282 1.277; C 1.157 2.730 -0.997; O 0.477 1.570 -0.633; H 2.094 2.808 -0.439; H 1.378 2.715 -2.068; H 0.545 3.606 -0.773"}}, "rates": {"method": "Transition-state theory for this one path, with no tunnelling or recrossing. It's capped where the step or its reverse would outrun the collisions of hard spheres 5 Å across. It's the forward rate alone, in the high-pressure limit, so a small molecule at a reactor's pressure can be far slower, and a surface far faster. The rates aren't checked against measurements, and an error of 10 kJ/mol changes one 8-fold at 300 °C. The methods share their entropies, whose error can be tenfold too, and isn't in the spread.", "200 °C": {"log10_of_the_rate_per_s": {"ωB97M-V": -17.8, "PBE0-D3(BJ)": -17.0, "r²SCAN-D4": -16.1, "ωB97M(2)": -17.7, "CCSD(T)": -17.5}, "spread_across_methods_in_powers_of_ten": 1.8, "in_ωB97M-V": {"set_by": "the saddle", "ΔH_kJ_per_mol": 279, "log10_of_the_prefactor_of_exp(−ΔH/RT)_per_s": 12.9}}, "300 °C": {"log10_of_the_rate_per_s": {"ωB97M-V": -12.4, "PBE0-D3(BJ)": -11.6, "r²SCAN-D4": -10.9, "ωB97M(2)": -12.3, "CCSD(T)": -12.1}, "spread_across_methods_in_powers_of_ten": 1.5, "in_ωB97M-V": {"set_by": "the saddle", "ΔH_kJ_per_mol": 279, "log10_of_the_prefactor_of_exp(−ΔH/RT)_per_s": 13.0}}, "400 °C": {"log10_of_the_rate_per_s": {"ωB97M-V": -8.5, "PBE0-D3(BJ)": -7.9, "r²SCAN-D4": -7.3, "ωB97M(2)": -8.4, "CCSD(T)": -8.3}, "spread_across_methods_in_powers_of_ten": 1.3, "in_ωB97M-V": {"set_by": "the saddle", "ΔH_kJ_per_mol": 279, "log10_of_the_prefactor_of_exp(−ΔH/RT)_per_s": 13.1}}}, "species": [{"species": "Ti(NEtMe)(OMe)3", "name": "(ethylmethylamido)trimethoxotitanium", "formula": "C6H17NO3Ti", "spin": "singlet", "starts_relaxed": {"by the learned potential": 40, "by DFT, until clearly higher": 3}, "in_PBE0-D3(BJ)": {"bonds_to_the_centre": [{"ligand": "NEtMe", "count": 1, "distances_Å": {"Ti–N": 1.882}, "bond_order": 1.0, "relaxed_force_constant_N_per_m": 330, "ligand's_intrinsic_charge_e": -0.29}, {"ligand": "OMe", "count": 2, "distances_Å": {"Ti–O": 1.802}, "bond_order": 0.93, "relaxed_force_constant_N_per_m": 343, "ligand's_intrinsic_charge_e": -0.4}, {"ligand": "OMe", "count": 1, "distances_Å": {"Ti–O": 1.79}, "bond_order": 0.97, "relaxed_force_constant_N_per_m": 357, "ligand's_intrinsic_charge_e": -0.37}], "angles_degrees": {"N–Ti–O": [108, 109], "O–Ti–O": [107, 112, 114]}, "centre's_charge_e": {"intrinsic": 1.45, "Bader": 2.26}, "dipole_moment_D": 0.61, "highest_filled_level_eV": -6.18, "orbital_gap_eV": 5.61, "zero_point_energy_kJ_per_mol": 616.4, "entropy_at_298_K_J_per_mol_K": 582, "strongest_harmonic_infrared_bands_[cm⁻¹,km/mol]": [[623, 312], [1169, 268], [1194, 808], [1222, 352], [2998, 245]], "atoms_Å": "Ti 0.000 0.000 0.000; C -1.785 3.330 -0.329; C -0.419 2.752 -0.668; N -0.464 1.396 -1.175; C -0.936 1.271 -2.530; H -2.432 3.370 -1.206; H -2.275 2.715 0.428; H -1.687 4.346 0.059; H 0.205 2.770 0.233; H 0.090 3.397 -1.399; H -0.305 1.844 -3.223; H -1.966 1.628 -2.649; H -0.913 0.225 -2.839; C 2.969 0.564 -0.302; O 1.790 0.028 0.202; H 3.603 0.922 0.516; H 3.530 -0.195 -0.857; H 2.770 1.404 -0.977; C -0.995 -2.853 -0.628; O -0.562 -1.538 -0.723; H -1.625 -3.002 0.255; H -1.580 -3.119 -1.514; H -0.142 -3.538 -0.565; C -0.424 0.779 2.906; O -0.708 0.338 1.620; H -0.729 1.824 3.030; H -0.969 0.178 3.641; H 0.647 0.704 3.126"}}, {"species": "Ti(NHMe)(OMe)3", "name": "trimethoxo(methylamido)titanium", "formula": "C4H13NO3Ti", "spin": "singlet", "starts_relaxed": {"by the learned potential": 32, "by DFT, until clearly higher": 2}, "in_PBE0-D3(BJ)": {"bonds_to_the_centre": [{"ligand": "NHMe", "count": 1, "distances_Å": {"Ti–N": 1.885}, "bond_order": 1.03, "relaxed_force_constant_N_per_m": 331, "ligand's_intrinsic_charge_e": -0.32}, {"ligand": "OMe", "count": 3, "distances_Å": {"Ti–O": 1.795}, "bond_order": 0.95, "relaxed_force_constant_N_per_m": 339, "ligand's_intrinsic_charge_e": -0.39}], "angles_degrees": {"N–Ti–O": [107, 109], "O–Ti–O": [106, 110, 115]}, "centre's_charge_e": {"intrinsic": 1.47, "Bader": 2.27}, "dipole_moment_D": 0.55, "highest_filled_level_eV": -6.52, "orbital_gap_eV": 5.9, "zero_point_energy_kJ_per_mol": 468.0, "entropy_at_298_K_J_per_mol_K": 535, "strongest_harmonic_infrared_bands_[cm⁻¹,km/mol]": [[624, 227], [1170, 247], [1190, 360], [1199, 577], [3002, 423]], "atoms_Å": "Ti 0.000 0.000 0.000; C -2.680 -0.740 1.138; N -1.878 -0.120 0.110; H -3.361 -0.029 1.621; H -2.032 -1.148 1.917; H -3.281 -1.571 0.752; H -2.435 0.234 -0.657; C 1.638 -1.946 1.664; O 0.720 -1.471 0.734; H 2.057 -1.128 2.260; H 1.154 -2.656 2.343; H 2.460 -2.464 1.160; C 0.175 2.498 1.730; O 0.566 1.386 0.994; H 0.620 2.467 2.730; H 0.508 3.418 1.239; H -0.915 2.541 1.839; C 1.276 0.443 -2.791; O 0.414 0.269 -1.718; H 1.909 1.325 -2.645; H 0.701 0.583 -3.712; H 1.923 -0.430 -2.922"}}, {"species": "C2H4", "name": "ethylene", "formula": "C2H4", "smiles": "C=C", "spin": "singlet"}], "run_times": ["search over shapes, conformers and spins, with the learned potential OrbMol-v2, 3 runs (6 to 28 atoms): 14 to 313 s each on 4 vCPUs (AMD EPYC).", "PBE0-D3(BJ) relaxations and vibrations, in the DFT code (28 atoms): 543 s on 16 vCPUs (AMD EPYC).", "single points in four functionals, with PBE0's charges and bond orders, in the DFT code, 2 runs (28 atoms): 153 to 347 s each on 16 vCPUs (AMD EPYC).", "PBE0-D3(BJ) relaxations and vibrations, in the DFT code (22 atoms): 431 s on 8 vCPUs (AMD EPYC).", "single points in four functionals, with PBE0's charges and bond orders, in the DFT code (22 atoms): 178 s on 8 vCPUs (AMD EPYC).", "PBE0-D3(BJ) relaxations and vibrations, in the DFT code (6 atoms): 10 s on 4 vCPUs (AMD EPYC).", "single points in four functionals, with PBE0's charges and bond orders, in the DFT code (6 atoms): 17 s on 4 vCPUs (AMD EPYC).", "CCSD(T) in a triple-zeta basis, and MP2 in a quadruple-zeta one, in the DFT code, 2 runs (28 atoms): 48 s each on one H200.", "CCSD(T) in a triple-zeta basis, and MP2 in a quadruple-zeta one, in the DFT code (22 atoms): 627 s on 32 vCPUs (AMD EPYC).", "CCSD(T) in a triple-zeta basis, and MP2 in a quadruple-zeta one, in the DFT code (6 atoms): 5 s on 4 vCPUs (AMD EPYC).", "search for the saddle point, with the learned potential OrbMol-v2 (28 atoms): 1,078 s on 4 vCPUs (AMD EPYC).", "PBE0-D3(BJ) saddle search and vibrations, in the DFT code (28 atoms): 255 s on 16 vCPUs (AMD EPYC)."]}